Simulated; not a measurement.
{"property": "core-level binding energies and their shifts (XPS)", "surface": "amorphous HfO₂ with 6.7 OH per nm²", "species": "GaEt3 (triethylgallium), adsorbed whole. Its Ga is bonded to 1 O of the surface.", "structure_from": "r²SCAN+rVV10 in our DFT code relaxed it, after a search with a learned potential. It's the lowest structure found in which the adsorbate stays whole, and its reactions, which may lead lower, weren't searched for. In that functional it lies at -1.46 eV from the clean slab and the free adsorbate.", "series": ["Core levels after adsorption of compounds of Ga on amorphous HfO₂ with 6.7 OH per nm², changing the ligands", "Core levels after adsorption of GaEt3 on hydroxylated amorphous oxides, changing the oxide", "Core levels after adsorption of GaEt3 on hydroxylated HfO₂, changing its form and face"], "slab": "The slab was cut from a glass that the learned potential PET-MAD-S 1.6 quenched from the melt, and that r²SCAN+rVV10 relaxed to zero stress. Its lower part is held, and carries three split water molecules. That potential placed the water, and annealed the slab, and r²SCAN+rVV10 then chose among several forms. Here its cell has 63 O, 28 Hf, 29 H, Ga and 6 C in all, on 1.19 nm², which makes 0.84 of the added species per nm². This is one patch of 1.2 nm² of one glass, whose sites differ from each other and from other patches'.", "definition": "A binding energy is the energy that takes one electron out of that atom's core shell, with the other electrons relaxed and the nuclei held, as in the main line of an X-ray photoelectron spectrum (XPS). It counts from the clean face's vacuum level, with the substrate's own lines held where they are on the clean face, as spectra are aligned in practice. A measured spectrum counts from the sample's Fermi level, and so lies several eV lower, so it's the distances between the lines here, the substrate's included, that compare with one. A shift is this line less the other, so that a positive one is a higher binding energy. Its initial-state part is the change in the depth of the shell's Kohn–Sham level without a hole, and its final-state part is the rest, which is negative where the hole is better screened. Satellites, multiplets and vibrations are left out.", "method": "Plane-wave PAW DFT in VASP 6.6.1, in r²SCAN, HSE06 and PBEsol, all on that one structure, with a cutoff of 450 eV, real-space projectors, Gaussian smearing of 0.05 eV, the Γ point, and the Coulomb kernel cut off across the vacuum. The PAW files are O, Hf_sv_GW, H, Ga_d and C. Each energy is the difference of two self-consistent total energies, with and without the hole (ΔSCF). The hole is spherical and has no spin, and the rest of the core is frozen. The runs have no spin. The electron leaves the slab. Our own classical correction turns the thin slab, with a hole in every cell, into a thick solid with one hole. It treats the hole as a charge in a layered dielectric (after Komsa and Pasquarello, Phys. Rev. Lett. 110, 095505, 2013), whose permittivity is the slab's own answer to a field in r²SCAN. With a hole the bands' fillings are held, with few or no empty bands, so VASP's warnings of too few bands and of their order are expected. The energy is minimised until a step gains under 3 meV, or for at most 16 steps (twice, if those still gain over 30), in PBEsol from the ground state's orbitals, and then in each other functional from the last one's. That aims at the state which grows out of the ground state, though where the hole pulls an empty level down, electrons can drift into it. Charges are Bader's, from critic2, and count the hole's own. They're only a rough guide to a shift, since a hole makes its atom's basin swell, and the border between two atoms of one element moves easily. So a species' gain of Bader electrons overstates what the hole draws from the slab, most of all where its atom is bonded to the surface. A bond here is a distance within about 0.4 Å of the sum of two covalent radii.", "scale": "The calculation gives only differences, so each functional is made to match one measured line of each element, which no shift depends on: Ga 2p3/2 at 1116.4 eV from the Fermi level in gallium (as given by the X-Ray Data Booklet), with HSE06 made to match r²SCAN on GaMe3 gas instead; C 1s at 290.84 eV in CH4 gas (as given by Wang and Chong, 2025); O 1s at 539.9 eV in H2O gas (as given by Ozaki et al., 2016); Hf 4f7/2 at 14.2 eV from the Fermi level in hafnium (as given by the X-Ray Data Booklet), with HSE06 made to match r²SCAN on HfCl4 gas instead. ", "known_errors": "Our lab check was on OH, water and small molecules on oxides, half of them on TiO₂. r²SCAN missed 14 measured shifts between two lines of one element in one sample by 0.30 eV on average, or 11% of their mean size (HSE06 by 0.31 eV and PBEsol by 0.29 eV), and by 1.1 at most, and had the right sign in 14 of the 14 of 0.2 eV or more. It missed 4 distances between lines of unlike elements by 0.34 eV on average, or 0.16% (HSE06 by 0.26 eV and PBEsol by 0.53 eV), and by 0.5 at most. That met our own marks. It had no case like this one, with such a species on this sort of substrate, so these values' errors may be larger. The scale of Ga and Hf is set in a metallic crystal, and carries over to other materials less well. On such scales r²SCAN's binding energies of gases were off from measurements by -0.1 to +0.1 eV for Sn, -1.2 to -0.3 eV for Ti, -1.1 to -0.3 eV for Cr, +0.3 to +0.4 eV for Fe and +0.2 to +0.9 eV for Co (at most 0.3%), and no other element was tested. A distance between such a line and another element's has that error too, and shifts between like compounds should be surer. On the molecules by which we chose the PAW files, r²SCAN's shifts differed on average from those of all-electron PySCF, whose whole core relaxes, by 0.04 eV for Ga (2%; 4 molecules; 0.29 eV in the final-state part alone), 0.05 eV for C (1%; 10 molecules; 0.03 eV in the final-state part alone), 0.03 eV for O (2%; 8 molecules; 0.05 eV in the final-state part alone) and 0.04 eV for Hf (2%; 3 molecules; 0.25 eV in the final-state part alone). In tests on a few insulators and semiconductors, a line moved by 0.03 eV on average and 0.16 at most with the holes twice as far apart, at the same coverage (21 holes, in PBEsol); by 0.03 eV on average and 0.10 at most with a thicker slab (9 holes, in PBEsol); by 0.01 eV on average and 0.08 at most with a finer k-mesh (15 holes, in PBEsol); by 0.03 eV on average and 0.13 at most with a cutoff of 600 eV and exact projectors (9 holes, in r²SCAN). Between our thin slabs of one compound, the distance of the substrate's own lines from each other varies by up to about 0.4 eV (0.7 in SrTiO₃). No shift of a surface species from a free molecule was checked against measurements, and such a one also has the error of the face's vacuum level. The lines are for this coverage, and include the field of the species in the other cells. In three PBEsol tests outside metals, a quarter of the coverage moved a line by 0.14 to 0.37 eV, or 14 to 27% of the species' change to the vacuum level. A line also depends on its structure: bonds 0.02 Å shorter moved one molecule's Hf 4f by 0.22 eV.", "substrate": {"about": "Its own lines are of a hole on one atom near the clean slab's middle, which is only 6 Å under its outermost atoms, moved by their initial-state shifts to the mean of that element's atoms there.", "binding_energy_eV": {"Hf 4f7/2": {"r²SCAN": 20.53, "HSE06": 20.5, "PBEsol": 20.19}, "O 1s": {"r²SCAN": 534.35, "HSE06": 534.35, "PBEsol": 534.51}}, "standard_deviation_of_those_atoms'_levels_in_r²SCAN_eV": {"Hf": 0.2, "O": 0.3}, "electronic_permittivity_in_the_slab's_middle_in_r²SCAN": 4.4, "change_of_the_vacuum_level_from_the_clean_face's_in_r²SCAN_eV": 0.51}, "lines": [{"line": "Ga 2p3/2", "atom": "Ga1", "which_is": "Ga in GaEt3, bonded to 3 C, and to O of the surface", "atoms_like_it_with_itself": 1, "bond_lengths_ang": {"C": [2.0, 2.0, 2.0], "surface O": [2.07]}, "height_over_the_clean_face's_outermost_heavy_atom_ang": 0.4, "binding_energy_eV": {"r²SCAN": 1120.29, "HSE06": 1120.3, "PBEsol": 1120.17}, "shifts": [{"from": "free GaEt3's Ga bonded to 3 C", "eV": {"r²SCAN": -2.47, "HSE06": -2.46, "PBEsol": -2.49}, "initial-state_part_in_r²SCAN_eV": -1.41, "final-state_part_in_r²SCAN_eV": -1.06}], "in_r²SCAN": {"bader_charge_without_and_with_the_hole_e": [1.32, 1.58], "species'_gain_of_bader_electrons_with_the_hole": 0.14, "correction_for_the_hole's_images_already_included_eV": 2.95}}, {"line": "C 1s", "atom": "C2", "which_is": "C in GaEt3, bonded to 2 H, C and Ga", "atoms_like_it_with_itself": 3, "bond_lengths_ang": {"H": [1.09, 1.1], "C": [1.53], "Ga": [2.0]}, "height_over_the_clean_face's_outermost_heavy_atom_ang": -0.4, "binding_energy_eV": {"r²SCAN": 287.47, "HSE06": 287.5, "PBEsol": 287.56}, "shifts": [{"from": "free GaEt3's C bonded to 2 H, C and Ga", "eV": {"r²SCAN": -2.01, "HSE06": -2.01, "PBEsol": -2.05}, "initial-state_part_in_r²SCAN_eV": -0.82, "final-state_part_in_r²SCAN_eV": -1.19}], "in_r²SCAN": {"bader_charge_without_and_with_the_hole_e": [-0.33, -1.16], "species'_gain_of_bader_electrons_with_the_hole": 0.11, "range_of_the_like_atoms'_initial-state_shifts_from_this_one_eV": [-0.01, 0.05], "correction_for_the_hole's_images_already_included_eV": 2.85}}, {"line": "C 1s", "atom": "C3", "which_is": "C in GaEt3, bonded to 3 H and C", "atoms_like_it_with_itself": 3, "bond_lengths_ang": {"H": [1.09, 1.1, 1.1], "C": [1.53]}, "height_over_the_clean_face's_outermost_heavy_atom_ang": 1.0, "binding_energy_eV": {"r²SCAN": 288.81, "HSE06": 288.83, "PBEsol": 288.81}, "shifts": [{"from": "free GaEt3's C bonded to 3 H and C", "eV": {"r²SCAN": -1.51, "HSE06": -1.5, "PBEsol": -1.54}, "initial-state_part_in_r²SCAN_eV": -0.47, "final-state_part_in_r²SCAN_eV": -1.04}], "in_r²SCAN": {"bader_charge_without_and_with_the_hole_e": [0.06, -1.08], "species'_gain_of_bader_electrons_with_the_hole": 0.07, "range_of_the_like_atoms'_initial-state_shifts_from_this_one_eV": [-0.14, 0.11], "correction_for_the_hole's_images_already_included_eV": 3.04}}, {"line": "O 1s", "atom": "O4", "which_is": "surface O bonded to H and Hf, and to Ga of the species", "atoms_like_it_with_itself": 1, "bond_lengths_ang": {"H": [0.98], "Hf": [2.06], "species Ga": [2.07]}, "hydrogen_bonds": ["donated to O, 1.89 Å from the H"], "height_over_the_clean_face's_outermost_heavy_atom_ang": -1.3, "binding_energy_eV": {"r²SCAN": 535.63, "HSE06": 535.6, "PBEsol": 535.62}, "shifts": [{"from": "the substrate's own line", "eV": {"r²SCAN": 1.28, "HSE06": 1.25, "PBEsol": 1.11}, "initial-state_part_in_r²SCAN_eV": 0.49, "final-state_part_in_r²SCAN_eV": 0.79}], "in_r²SCAN": {"bader_charge_without_and_with_the_hole_e": [-1.33, null], "correction_for_the_hole's_images_already_included_eV": 2.74}}], "agreement_of_the_functionals": {"shifts_whose_sign_they_agree_on": 4, "shifts_whose_sign_they_disagree_on": 0, "their_mean_span": "0.07 eV, or 4% of the shifts' mean size"}, "clean_face's_top_atoms'_binding_energies_in_r²SCAN_eV": ["O bonded to H and 2 Hf, 2.6 Å deep: 535.39", "O bonded to H and 2 Hf, 1.3 Å deep: 536.52", "O bonded to H and Hf, 1.5 Å deep: 535.20", "O bonded to 3 Hf, 3.4 Å deep: 534.43", "O bonded to 4 Hf, 3.5 Å deep: 533.94", "O bonded to 4 Hf, 3.2 Å deep: 534.44"], "structure": {"about": "In Å, with z along the outward normal. The atoms with lines are numbered, and the rest of the species and the slab's nearest atoms follow.", "cell_ang": [[11.045, 0.0, 0.0], [-0.301, 10.819, 0.0], [0.0, 0.0, 25.0]], "atoms": ["Ga1 0.00 0.00 0.00", "C2 1.65 0.78 -0.81", "C3 -2.76 1.00 0.61", "O4 -1.05 -0.51 -1.71", "C 0.63 -2.88 -0.25", "C 0.22 -1.83 0.78", "H 0.85 -3.86 0.19", "H -0.16 -3.05 -1.00", "H 1.52 -2.57 -0.80", "H 1.01 -1.75 1.54", "H -0.67 -2.15 1.34", "C 2.24 2.01 -0.13", "H 2.61 1.78 0.87", "H 3.07 2.43 -0.70", "H 1.49 2.81 -0.02", "H 1.32 1.06 -1.82", "H 2.41 0.01 -0.93", "C -1.28 1.29 0.84", "H -3.03 1.00 -0.45", "H -3.03 0.01 0.99", "H -3.42 1.73 1.11", "H -1.07 1.29 1.91", "H -1.04 2.31 0.50", "H -1.78 -1.04 -1.32", "H -2.19 -2.62 0.10", "Hf -0.41 -1.24 -3.53", "H -1.68 2.12 -1.61", "O 1.74 2.65 -3.54", "Hf 2.30 0.72 -4.10", "O 0.03 0.85 -4.01", "H -4.69 -0.94 -0.92", "O 1.61 -1.08 -3.31", "O -2.03 -2.52 -3.11", "O -2.89 -2.31 -0.47", "O -1.59 2.94 -2.13", "H 5.74 2.80 -1.41", "O 4.18 0.74 -3.04", "H -2.21 -5.00 -0.54", "O 6.30 2.80 -2.19", "O 0.41 -3.18 -4.10", "Hf -0.27 3.08 -3.75", "O -2.78 -5.04 -1.31", "O -4.90 -1.42 -1.73", "O 3.93 -2.84 -3.07", "H -2.12 -2.96 -4.03", "H 4.87 -3.76 -1.23"]}, "run_times": ["the ground state of a slab in VASP, in PBEsol and then r²SCAN and then HSE06, with its answer to a field (127 atoms): 4,229 s on 16 vCPUs (Intel Xeon).", "a core hole of a slab in VASP, in PBEsol and then r²SCAN and then HSE06, 4 runs (127 atoms): 1,314 to 1,953 s each on 16 vCPUs (AMD EPYC, Intel Xeon)."]}